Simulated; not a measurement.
{"formula": "Ag2Zr(SeO3)2F2", "space_group": "Cmce", "property": "surface energy and band edges", "of": {"face": "(1 3 1)", "termination": "F, with SeO2 at 0.22 Å beneath it as cut"}, "method": {"name": "r²SCAN on a slab, with HSE06 for the band edges that are marked so", "program": "dft", "known_error": "In our tests on ten faces, ionisation energies were on average 0.4 eV off in HSE06 and 0.8 in r²SCAN, and up to 1.1 and 1.7 too low (MgO), and seven faces' affinities 0.3 and 0.4 eV off on average, and up to 0.9 and 1.2; the surface energy is untested."}, "notes": ["The cut breaks 4.8 Ag–O (2.35 to 2.51 Å), 2.4 Zr–F (2.18 to 2.20 Å) and 2.4 Zr–O (2.14 to 2.15 Å) bonds per nm², besides 1.2 Ag–O (2.80 Å) contacts, for the two new faces together.", "The slab is bare and stoichiometric. A learned potential (PET-OMat) chose its cut and starting positions, from which r²SCAN relaxed it, with its middle held. A reconstruction may have been missed.", "The remaining notes are on the crystal's structure and ground state.", "r²SCAN puts Cu's and Ag's filled d levels too high, so such a compound's gap is typically 0.8 to 1.5 eV too narrow, and can close."], "caution": "Some of these results are doubtful; see the notes after them.", "values": {"surface_energy_J_per_m2": 0.49, "ionisation_energy_eV": 6.21, "electron_affinity_eV": 3.68, "ionisation_energy_hse06_eV": 7.08, "electron_affinity_hse06_eV": 3.32, "gap_at_face_eV": 2.54, "tensile_surface_stress_averaged_over_directions_N_per_m": 0.1, "outer_atoms_move_out_from_slab_middle_A": {"F": 0.52}}, "structure": {"cell": {"a": 7.404, "b": 31.432, "c": 6.29}, "sites": [["Ag", "8d", 0.2204, 0, 0], ["Ag", "8e", 0.25, 0.2328, 0.25], ["Zr", "8e", 0.25, 0.1193, 0.25], ["Se", "8f", 0, 0.0756, 0.6623], ["Se", "8f", 0, 0.182, 0.8721], ["O", "8f", 0, 0.0243, 0.7364], ["O", "8f", 0, 0.2353, 0.9161], ["O", "16g", 0.183, 0.0741, 0.491], ["O", "16g", 0.1823, 0.1685, 0.0259], ["F", "8f", 0, 0.0933, 0.1215], ["F", "8f", 0, 0.1453, 0.3869]], "relaxed_in": "r²SCAN", "starting_structure": "a measured one from the Crystallography Open Database", "slab": {"atoms": 260, "thickness_A": 21.8, "surface_cell": {"a": 9.72, "b": 17.33, "gamma": 85.9}}}, "ground_state": {"method": "r²SCAN", "program": "dft", "energy_above_hull_meV_per_atom": 0, "magnetic_order": "none"}, "notes_on_the_results": {"notes": ["Relaxing moves F atoms by up to 2.3 Å, so the values are of a face that has rearranged, and may no longer end as it was cut.", "Another cut of this face, which the learned potential puts about as low or lower, wasn't calculated to the end or failed a check."]}, "run_times": {"this_property": ["The learned potential PET-OMat, first guess at the structure, which DFT may not use (52 atoms): 18 s on 4 vCPUs (AMD EPYC).", "The learned potential PET-OMat, screening and relaxations of candidate slabs, 6 runs: from 10 s (at most 128 atoms) to 25 min (at most 200 atoms, 8 faces) on 16 vCPUs (AMD EPYC), summing to 59 min.", "r²SCAN relaxation in a fixed cell, 6 runs (cell with vacuum): from 16 s (52 atoms, 9 k-points, 7 steps) to 6.5 min (156 atoms, 6 k-points, 8 steps) on 16 vCPUs, summing to 19 min.", "r²SCAN single point, 22 runs: from 17 s (52 atoms, 36 k-points) to 31 min (156 atoms, 32 k-points, cell with vacuum) on 16 vCPUs, summing to 2.0 h.", "r²SCAN single point (52 atoms, 4 k-points, cell with vacuum): 50 s on 4 vCPUs (Intel Xeon).", "r²SCAN single point, 2 runs (260 atoms, 24 k-points, cell with vacuum): 39 to 43 min each on 32 vCPUs (Intel Xeon).", "r²SCAN single point with band energies, 3 runs (cell with vacuum): from 59 s (104 atoms, 12 k-points, bands at 16 k-points) to 18 min (260 atoms, 6 k-points, bands at 14 k-points) on 16 vCPUs, summing to 30 min.", "r²SCAN single point with band energies (52 atoms, 12 k-points, bands at 1 k-point): 43 s on 4 vCPUs (Intel Xeon).", "HSE06 single point (52 atoms, 12 k-points): 47 s on 32 vCPUs (Intel Xeon).", "HSE06 single point, 3 runs (cell with vacuum): from 96 s (52 atoms, 4 k-points) to 12 min (156 atoms, 2 k-points) on 16 vCPUs (Intel Xeon), summing to 25 min.", "Together these used 111 vCPU-hours.", "These runs were for 7 cuts of its faces together."]}}